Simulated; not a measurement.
{"formula": "Hf3Zr7Ga3Sb3", "space_group": "P-62m", "property": "Bader charges", "method": {"name": "r²SCAN, with Bader's analysis of the density", "program": "our DFT code", "known_error": "In our tests on over 100 crystals, our DFT code's and VASP's mean charges of an element differed by 0.01 e in the median, and by about 0.3 e at most, in perchlorates, where our DFT code's match a calculation with all the electrons."}, "notes": ["Sites are numbered by element in the order of the structure's list, and are given only where an element's atoms differ by 0.05 e or more.", "A Bader charge is not an oxidation state: in a salt it's usually smaller, and in an alloy it also counts how the atoms share the space.", "Our own script averages the atoms' charges, and gives any maximum of the density on a bond between two like atoms of a non-metal or metalloid to those atoms.", "Electrons between the atoms, as in an electride, count as an atom's unless the density has a maximum there.", "The values leave out spin–orbit coupling."], "structure": {"cell": {"a": 8.285, "c": 5.676}, "sites": [["Hf", "3f", 0.2444, 0, 0], ["Zr", "3g", 0.7488, 0, 0.5], ["Zr", "4h", "1/3", "2/3", 0.2572], ["Ga", "3g", 0.3868, 0, 0.5], ["Sb", "3f", 0.6053, 0, 0]], "relaxed_in": "r²SCAN", "starting_structure": "a calculated one, made by putting other elements into a structure from the Materials Project or the Crystallography Open Database and relaxing it with the learned potential PET-OMat"}, "values": {"mean_charges_e": {"Hf": 0.96, "Zr": 1.07, "Ga": -1.65, "Sb": -1.81}, "charges_of_unlike_sites_e": {"Zr1": 1.16, "Zr2": 1.0}, "mean_basin_volumes_Å3": {"Hf": 20.0, "Zr": 17.0, "Ga": 24.0, "Sb": 28.9}}, "ground_state": {"method": "r²SCAN", "program": "our DFT code", "energy_above_hull_meV_per_atom": 64, "magnetic_order": "none"}, "run_times": {"this_property": ["Our DFT code, r²SCAN single point with Bader charges (16 atoms, 324 k-points): 2.2 min on 4 vCPUs (Intel Xeon)."]}}